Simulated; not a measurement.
{"formula": "FeNi", "space_group": "Fd-3m", "property": "Bader charges", "method": {"name": "r²SCAN, with Bader's analysis of the density", "program": "our DFT code", "known_error": "In our tests on over 100 crystals, our DFT code's and VASP's mean charges of an element differed by 0.01 e in the median, and by about 0.3 e at most, in perchlorates, where our DFT code's match a calculation with all the electrons."}, "notes": ["A Bader charge is not an oxidation state: in a salt it's usually smaller, and in an alloy it also counts how the atoms share the space.", "Our own script averages the atoms' charges, and gives any maximum of the density on a bond between two like atoms of a non-metal or metalloid to those atoms.", "Electrons between the atoms, as in an electride, count as an atom's unless the density has a maximum there.", "The remaining notes are on the crystal's structure and ground state.", "r²SCAN puts the magnetic metals Cr, Fe and Co too low in energy beside many of their compounds, so one that has been made can seem unstable, most of all where that element is among its competing phases.", "r²SCAN can give a metal moments that are too large, or that the real one lacks, and can choose the wrong order."], "caution": "The crystal's structure or ground state is in some doubt; see the notes after the results.", "values": {"mean_charges_e": {"Fe": 0.27, "Ni": -0.27}, "mean_basin_volumes_Å3": {"Fe": 10.9, "Ni": 11.5}}, "structure": {"origin_choice": 2, "cell": {"a": 5.638}, "sites": [["Fe", "8a", 0.125, 0.125, 0.125], ["Ni", "8b", 0.375, 0.375, 0.375]], "relaxed_in": "r²SCAN", "starting_structure": "a calculated one from the Alexandria database"}, "ground_state": {"method": "r²SCAN", "program": "our DFT code", "energy_above_hull_meV_per_atom": 98, "magnetic_order": "ferromagnetic"}, "notes_on_the_results": {"notes": ["The remaining notes are on the crystal's structure and ground state.", "The crystal lies 98 meV per atom above another structure of this formula, a measured one (COD 9010017) in space group P4/mmm."]}, "run_times": {"this_property": ["Our DFT code, r²SCAN single point with Bader charges (4 atoms, 17×17×17 k-mesh, spin-polarised): 43 s on 4 vCPUs (Intel Xeon)."]}}